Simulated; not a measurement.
{"material": "amorphous Hf₉₁Zr₉ oxynitride with 46% N", "nominal_atomic_percent": {"Hf": 34.65, "N": 28.48, "O": 33.44, "Zr": 3.43}, "how_its_cells_were_made": "The learned potential PET-MAD-S 1.6 cooled 6 melts of about 98 atoms (starting temperature 4400 to 4500 K) at 96 to 300 K/ps, with its pressure corrected to DFT's, to 45% of their starting temperature, and then to 300 K in a few ps. VASP, in r²SCAN+rVV10 without spin, then relaxed each glass's atoms and volume at 0 K. Springs kept the hot anions from pairing. So fast a quench leaves more disorder than a real glass has, and the composition may really crystallise or unmix.", "cell": "Number 5 of 6. One cell's values scatter about the glass's.", "atoms_in_the_cell": {"Hf": 33, "N": 28, "O": 32, "Zr": 4}, "structure": {"method": "A learned potential's quench, last relaxed in r²SCAN+rVV10 by our DFT code.", "cubic_cell_side_angstrom": 10.776, "positions_angstrom": {"Hf": [[0.42, 6.57, 2.81], [3.1, 5.85, 5.33], [4.9, 2.02, 8.55], [8.37, 10.37, 5.85], [10.72, 10.63, 7.78], [0.71, 3.34, 5.17], [9.77, 2.68, 9.72], [7.31, 10.64, 9.11], [4.65, 2.61, 0.65], [7.08, 4.55, 10.42], [2.48, 7.87, 10.52], [1.79, 4.03, 0.12], [1.96, 2.51, 8.03], [9.68, 9.18, 0.32], [9.79, 3.77, 1.95], [7.54, 2.42, 7.02], [1.06, 5.59, 7.77], [2.76, 2.35, 3.03], [4.75, 5.28, 8.05], [10.36, 0.57, 2.87], [5.72, 7.35, 10.35], [7.44, 1.09, 1.25], [3.4, 8.43, 7.29], [9.04, 5.47, 5.13], [6.27, 7.79, 5.81], [4.29, 2.98, 5.68], [1.8, 0.79, 0.14], [5.44, 10.71, 4.41], [10.16, 6.31, 10.58], [7.26, 2.67, 3.84], [8.78, 7.79, 8.01], [0.69, 8.42, 5.47], [6.12, 5.54, 2.93]], "N": [[2.64, 3.89, 4.62], [4.79, 6.43, 6.38], [0.43, 2.61, 0.8], [9.11, 4.43, 0.12], [9.89, 8.96, 6.75], [8.86, 1.98, 2.56], [2.89, 9.92, 10.28], [9.74, 7.54, 1.66], [10.69, 4.89, 6.24], [3.9, 1.34, 4.42], [3.54, 1.57, 7.09], [2.85, 4.4, 7.3], [5.75, 0.99, 10.58], [1.77, 9.76, 6.99], [6.28, 5.96, 0.98], [9.01, 0.92, 7.34], [3.99, 7.25, 9.07], [3.39, 1.08, 1.48], [5.63, 3.49, 7.2], [1.95, 7.11, 6.66], [0.83, 1.67, 6.51], [1.02, 1.68, 3.77], [6.32, 0.9, 7.85], [2.96, 2.44, 9.92], [9.97, 7.23, 4.37], [9.69, 10.04, 4.24], [6.99, 1.19, 5.26], [4.57, 9.19, 5.74]], "O": [[0.5, 5.24, 1.3], [5.18, 3.81, 9.8], [6.48, 5.98, 9.01], [0.58, 3.8, 9.0], [10.59, 4.6, 3.65], [10.1, 6.34, 8.53], [9.25, 9.69, 9.16], [8.04, 4.63, 3.15], [0.56, 1.14, 9.25], [8.31, 3.53, 5.46], [1.89, 7.62, 1.74], [1.62, 5.91, 9.94], [1.94, 9.52, 4.18], [3.24, 3.87, 1.57], [8.32, 10.01, 1.69], [0.28, 10.5, 1.16], [6.17, 1.11, 2.78], [6.24, 9.26, 10.26], [7.11, 6.92, 4.01], [7.17, 9.01, 7.35], [7.97, 6.6, 6.5], [0.47, 8.22, 10.23], [8.1, 3.37, 8.79], [4.7, 9.66, 2.78], [4.23, 8.02, 0.93], [8.59, 1.1, 10.34], [8.5, 7.52, 10.12], [7.08, 9.31, 4.57], [4.35, 6.52, 3.61], [5.54, 3.8, 3.98], [1.88, 6.98, 4.16], [6.62, 3.16, 1.19]], "Zr": [[8.63, 8.4, 3.3], [3.31, 8.21, 3.07], [4.56, 10.19, 0.69], [2.29, 0.44, 5.59]]}}, "density": {"method": "The volume that VASP's r²SCAN+rVV10 gave after the learned potential's quench.", "known_error": "It was 4% from the measured density (root mean square) in 45 oxide glasses and dense films.", "g_per_cm3": 9.5}, "thermal_conductivity": {"method": "Calculated by the harmonic theory of Allen and Feldman, in r²SCAN+rVV10 without spin, by our plane-wave PAW DFT code. That relaxed the cell's atoms again at its volume, to 0.003 eV/Å, and found its force constants by perturbation theory, at 500 eV and Γ. They were interpolated to 4×4×4 wavevectors, with the long-ranged forces of the Born charges. A mode's diffusivity sums its couplings to the others by the heat flux, and we gave that sum's delta function a Gaussian's standard deviation of 1.2 meV, which is four spacings of the lower half of the modes. The modes have Bose–Einstein statistics, and the structure is frozen at every temperature. Anharmonicity, the long free paths of sound waves, any electrons' heat and a film's interfaces are left out.", "known_error": "It usually reads low, and it failed its check on films. For about 55 bulk oxide glasses at room temperature, it gave a median 0.8 of the measured value, and 0.65 to 1.1 for eight in ten. About a quarter of those were measured as diffusivities, which we multiplied by our own heat capacities. For 19 oxide and nitride films the median was 0.8 too, but that range was 0.5 to 1.6, and it predicted the changes between one laboratory's films no better than assuming none. In–Zn and In–Ga–Zn oxides read 0.45 to 0.75, and no oxide of Hf or Zr could be checked. Other temperatures are nearly unchecked, and the cold values can be much lower still, as Si₃N₄'s was at 100 K.", "at_300_k_w_per_m_k": 0.786, "along_x_y_and_z_at_300_k_w_per_m_k": [0.765, 0.774, 0.819], "by_temperature_w_per_m_k": {"100 K": 0.398, "150 K": 0.539, "200 K": 0.647, "250 K": 0.728, "300 K": 0.786, "400 K": 0.859, "500 K": 0.9, "600 K": 0.925}}, "dielectric_response": {"method": "Perturbation theory in r²SCAN+rVV10 by our DFT code, on a shifted 2×2×2 mesh, with the ions' part from the harmonic modes at Γ. One soft mode can dominate that part in a cell.", "known_error": "These weren't themselves checked against measurements. In 356 oxide cells both constants were a median 2% above those of a method in VASP, whose static constant erred by about 25% against measured oxides. That one was 1.6 to 1.8 times too high for five of nine films with much La or Zr, and only 0.4 to 0.6 of the four highest measured constants, those of Nb₂O₅, SrTa₂O₆, LaLuO₃ and a bismuth borate.", "electronic_dielectric_constant": 5.95, "static_dielectric_constant": 25.4, "mean_born_charges_e": {"Hf": 4.95, "N": -3.34, "O": -2.76, "Zr": 4.63}}, "notes_on_the_results": {"remarks": ["3 of the 6 melts showed Bragg peaks at first, and ended amorphous only when cooled again, faster."]}, "run_times": ["r²SCAN+rVV10 relaxation, perturbation theory with a field and Allen–Feldman sums in our DFT code (97 atoms): 809 s on 16 vCPUs (AMD EPYC)."]}